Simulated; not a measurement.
{"step": "CpH* → (Cp)* + H*", "abbreviations": {"CpH": "cyclopentadiene, C5H6", "Cp": "cyclopentadienyl, C5H5"}, "face": "Ru(10-15)", "about": "Part of a network of reactions for the thermal atomic layer deposition of Ru on itself. The slab was cut from the crystal at rev-vdW-DF2's lattice (a = 2.711, c = 4.276 Å), and is 7.2 Å thick, with its lowest 50% of atoms held. It has narrow (0001) terraces, between steps of both close-packed sorts. In rev-vdW-DF2's tests of this slab with Cl, CO and an adatom, a finer k-mesh than the energies' moved an energy of adsorption by up to 0.01 eV (0.6%), a wider cell (where the site was the same) by 0.01 eV (0.6%), and more held layers by 0.13 eV (7.0%), where the percentages are of those energies' mean size.", "method": "Plane-wave PAW DFT in our DFT code. rev-vdW-DF2 made the structures and vibrations, from starts that learned potentials proposed, and r²SCAN+rVV10, optB88-vdW and RPBE are single points on those structures. optB88-vdW is close kin to rev-vdW-DF2, so their agreement shows little, and RPBE has no dispersion, so it binds large fragments too weakly. A star marks what is adsorbed. Each fragment is alone in its cell on a clean face, where a film that grows is crowded and rough. Energies are electronic, with no zero-point energy unless they say so. The slab is Ru80, with its lowest 40 atoms held, in a cell of 1.35 nm² by 25 Å, with a dipole correction. Its k-mesh is 2×2 shifted for structures and 3×3 for energies, which are extrapolated from a Gaussian smearing of 0.2 eV. Each energy had a search for lower electronic states. rev-vdW-DF2's also tested for a magnet, and the other methods have spin only where it found one. Wavenumbers are with the slab held still, so by the reduced mass the stretch of a bond to one of its atoms is too low, by up to about half where that atom is much the lighter. Reactants and products are each at their lowest found, and apart, from runs that aren't among those timed here. Free molecules and solids were relaxed in rev-vdW-DF2 too, in cells and meshes of their own, and each method has one cutoff for them and the slab. Atoms count as bonded within 1.22 times the sum of their covalent radii plus 0.1 Å, and hollows of different stacking aren't told apart.", "search": "The learned potential PET-MAD began 18 scans and 40 guesses with the bonds half made, and refined the lowest, which it also tried at 24 other places. Another learned potential climbed from 32 copies of the lowest tops. DFT tried 4 of the lowest paths, and a lower one may exist. Moves between sites and conformers are taken to be faster than the step. One calculator jumped between all these structures, which is the likely cause of any warning on its trajectory's energy.", "known_errors": ["Against 15 barriers of small molecules on Ru, Rh, Ir and NiAl, derived from measurements (three are those of functionals that match molecular beams, one of them RPBE), the mean absolute error was 0.41 eV (46% of the mean size) in rev-vdW-DF2, 0.50 (55%) in r²SCAN+rVV10, 0.35 (39%) in optB88-vdW and 0.16 (18%) in RPBE. On average rev-vdW-DF2 put the 7 from the gas 0.56 eV (77%) too low, the 5 splittings on the surface 0.29 eV (31%) too low and the 3 recombinations 0.28 eV (22%) too high. In rev-vdW-DF2, 29 differences between them of over 0.2 eV (0.87 on average) were 58% off, and 86% had the right sign. So rev-vdW-DF2 missed our pass mark (0.2 eV and 25%, with differences under 50% off and 85% right in sign). RPBE met it. Trends between faces are barely tested. No measured case had a halogen, a precursor or a large ligand, or was on Mo or a silicide.", "A random 162 steps were searched again on PET-MAD alone, about three times as hard and from another seed. In rev-vdW-DF2 its top was over 0.1 eV lower (about 14% of a typical barrier) in 24, and that much higher in 11. Only 10 of the lower ones were converged saddles that lead to the products, and those were at most 0.5 eV lower.", "As a test of the program alone, VASP made r²SCAN+rVV10 single points on the same structures for 1099 steps of smaller fragments without spin. Its barriers differed from our DFT code's by a mean 0.004 eV (0.6% of their mean size), and by at most 0.03."], "outcome": "The top is a saddle that was converged on DFT's forces, with a negative curvature along its mode. DFT relaxations from its two sides gave the structures before and after it. Those could stop at 0.05 eV/Å, so either may be a shelf and no true minimum.", "top_above_the_reactants_eV": {"rev-vdW-DF2": 0.48, "r²SCAN+rVV10": 0.48, "optB88-vdW": 0.58, "RPBE": 0.61, "range": "0.13 eV, 24% of their mean size (0.10 eV without RPBE)"}, "top_above_the_free_molecule_eV": {"rev-vdW-DF2": -2.35, "r²SCAN+rVV10": -2.7, "optB88-vdW": -2.17, "RPBE": -1.01, "range": "1.69 eV, 82% of their mean size (0.53 eV without RPBE)", "signs": "agree"}, "reaction_energy_eV": {"rev-vdW-DF2": -0.51, "r²SCAN+rVV10": -0.57, "optB88-vdW": -0.41, "RPBE": -0.26, "range": "0.31 eV, 71% of their mean size (0.16 eV without RPBE)", "signs": "agree"}, "rates": {"about": "By transition-state theory, at kT/h over the highest in free energy of the top and the two sides, with no tunnelling, diffusion or count of equivalent paths. Where two fragments meet, a constant is per site, and is to be multiplied by both coverages. The adsorbate's atoms vibrate harmonically on a rigid slab, with imaginary modes and those under 50 cm⁻¹ raised to that, which understates the entropy of what is loosely bound.", "°C": [200, 300, 400], "forward": {"rev-vdW-DF2_zero_point_change_to_the_top_eV": -0.14, "rev-vdW-DF2_prefactor_over_the_top_at_300_°C_per_s": "5.0e+12", "log10_rate_constant_per_s": {"rev-vdW-DF2": [9.1, 9.7, 10.2], "r²SCAN+rVV10": [9.1, 9.7, 10.2], "optB88-vdW": [7.9, 8.8, 9.4], "RPBE": [7.7, 8.6, 9.3], "range": [1.4, 1.1, 0.9], "range_without_RPBE": [1.2, 0.9, 0.8]}}, "backward": {"rev-vdW-DF2_zero_point_change_to_the_top_eV": 0.0, "rev-vdW-DF2_prefactor_over_the_top_at_300_°C_per_s": "5.4e+12", "log10_rate_constant_per_s": {"rev-vdW-DF2": [2.2, 4.0, 5.3], "r²SCAN+rVV10": [1.6, 3.5, 4.9], "optB88-vdW": [2.1, 3.9, 5.3], "RPBE": [3.4, 5.1, 6.2], "range": [1.8, 1.6, 1.3], "range_without_RPBE": [0.6, 0.5, 0.4]}}, "from_the_gas": {"about": "Of an ideal gas that is trapped at every collision, and then either leaves or takes this step, on 15 sites a nm².", "collisions_per_site_and_s_at_10_Pa": [9900.0, 9000.0, 8300.0], "log10_chance_per_collision": {"rev-vdW-DF2": [0.0, 0.0, 0.0], "r²SCAN+rVV10": [0.0, 0.0, 0.0], "optB88-vdW": [0.0, 0.0, 0.0], "RPBE": [0.0, 0.0, 0.0], "range": [0.0, 0.0, 0.0], "range_without_RPBE": [0.0, 0.0, 0.0]}}}, "in_rev-vdW-DF2": {"apart": {"CpH*": "C to 1 Ru (×4)", "(Cp)*": "C to 1 Ru (×4); C to 2 Ru", "H*": "H to 2 Ru"}, "along_the_path": {"before": {"eV_against_the_top_on_the_structures_mesh": -0.07, "parting_C7–H9_Å": 1.19, "bonded": "C to 1 Ru (×5); H to 1 Ru"}, "top": {"eV_against_the_top_on_the_structures_mesh": 0.0, "parting_C7–H9_Å": 1.44, "bonded": "C to 1 Ru (×5); H to 1 Ru"}, "after": {"eV_against_the_top_on_the_structures_mesh": -0.53, "parting_C7–H9_Å": 2.49, "bonded": "C to 1 Ru (×5); H to 2 Ru"}}, "at_the_top": {"bonds_to_the_slab_Å": {"C1–Ru(s)": [2.35], "C3–Ru(s)": [2.16], "C5–Ru(s)": [2.26], "C7–Ru(s)": [2.27], "H9–Ru(s)": [1.75], "C10–Ru(s)": [2.15]}, "own_bonds_Å": {"C1–C3": 1.43, "C3–C5": 1.43, "C5–C7": 1.5, "C1–C10": 1.47, "C7–C10": 1.48}, "bader_charge_e": -0.27, "bader_charges_e": {"C1": -0.1, "C3": -0.11, "C5": -0.11, "C7": -0.09, "C10": -0.13}, "work_function_eV": {"clean": 4.87, "with_it": 4.34}, "d_band_centre_of_the_bonded_atoms_when_clean_eV": -1.32, "largest_move_of_a_slab_atom_Å": 0.08, "wavenumbers_cm-1": "792i 72 105 142 281 313 382 565 605 722 723 752 770 779 824 860 906 929 993 1024 1035 1072 1209 1230 1283 1344 1357 1613 3001 3066 3088 3114 3120", "structure_Å": "C1 0.00 0.00 1.95; H2 1.01 0.34 2.15; C3 -1.17 0.81 2.08; H4 -1.21 1.84 2.43; C5 -2.28 -0.02 1.72; H6 -3.33 0.29 1.77; C7 -1.86 -1.46 1.81; H8 -2.43 -2.15 2.43; H9 -2.38 -2.08 0.62; C10 -0.38 -1.42 1.91; H11 0.20 -2.17 2.46; Ru(s) -1.05 0.60 -0.07; Ru(s) -0.78 -2.08 -0.09"}}, "notes": ["No barrier was sought between the gas and its adsorbed state."], "run_times": ["a search for a fragment's poses with the learned potential PET-MAD (91 atoms): 653 s on 16 vCPUs (AMD EPYC).", "a search for a step's saddles with the learned potential PET-MAD (91 atoms): 1,158 s on 16 vCPUs (AMD EPYC).", "rev-vdW-DF2 search for a saddle and its ends in our DFT code, with the learned potential PET-MAD choosing the steps, 2 runs (91 atoms): 661 to 2,143 s each on 16 vCPUs (AMD EPYC, Intel Xeon).", "rev-vdW-DF2 relaxation of a slab in our DFT code (80 atoms): 45 s on 16 vCPUs (AMD EPYC).", "rev-vdW-DF2 single point on a slab in our DFT code, with a search for lower electronic states, 3 runs (80 to 91 atoms): 31 to 1,474 s each on 16 vCPUs (AMD EPYC, Intel Xeon).", "r²SCAN+rVV10 single point on a slab in our DFT code, with a search for lower electronic states, 2 runs (80 to 91 atoms): 170 to 821 s each on 16 vCPUs (AMD EPYC, Intel Xeon).", "optB88-vdW single point on a slab in our DFT code, with a search for lower electronic states, 2 runs (80 to 91 atoms): 45 to 118 s each on 16 vCPUs (AMD EPYC).", "RPBE single point on a slab in our DFT code, with a search for lower electronic states, 2 runs (80 to 91 atoms): 39 to 57 s each on 16 vCPUs (AMD EPYC).", "searches for saddles and their ends with a learned potential, and not DFT (91 atoms): 19 s on one shared H100.", "rev-vdW-DF2 force constants of an adsorbate by finite differences in our DFT code, 2 runs (91 atoms): 795 to 1,106 s each on 16 vCPUs (AMD EPYC, Intel Xeon)."]}